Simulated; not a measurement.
{"formula": "CsSrAsCl6", "space_group": "P312", "property": "Bader charges", "method": {"name": "r²SCAN+rVV10, with Bader's analysis of the density", "program": "our DFT code", "known_error": "In our tests on over 100 crystals, our DFT code's and VASP's mean charges of an element differed by 0.01 e in the median, and by about 0.3 e at most, in perchlorates, where our DFT code's match a calculation with all the electrons."}, "notes": ["A Bader charge is not an oxidation state: in a salt it's usually smaller, and in an alloy it also counts how the atoms share the space.", "Our own script averages the atoms' charges, and gives any maximum of the density on a bond between two like atoms of a non-metal or metalloid to those atoms.", "The remaining notes are on the crystal's structure and ground state.", "The gap of a halide in r²SCAN+rVV10 is typically 25 to 35% too narrow, by our tests."], "structure": {"cell": {"a": 7.075, "c": 7.373}, "sites": [["Cs", "1a", 0, 0, 0], ["Sr", "1d", "1/3", "2/3", 0.5], ["As", "1f", "2/3", "1/3", 0.5], ["Cl", "6l", 0.3884, 0.0392, 0.7006]], "relaxed_in": "r²SCAN+rVV10", "starting_structure": "a calculated one from the Alexandria database"}, "values": {"mean_charges_e": {"Cs": 0.9, "Sr": 1.63, "As": 1.38, "Cl": -0.65}, "mean_basin_volumes_Å3": {"Cs": 39.4, "Sr": 19.0, "As": 14.0, "Cl": 35.0}}, "ground_state": {"method": "r²SCAN+rVV10", "program": "our DFT code", "energy_above_hull_meV_per_atom": 118, "magnetic_order": "none"}, "notes_on_the_results": {"notes": ["The basins leave out 12% of the cell, where the density is under 0.001 electrons per bohr³."]}, "run_times": {"this_property": ["Our DFT code, r²SCAN+rVV10 single point with Bader charges (9 atoms, 150 k-points): 27 s on 4 vCPUs (Intel Xeon)."]}}